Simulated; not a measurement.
{"formula": "LaNi3", "space_group": "R-3m", "property": "relaxed structure and formation energy", "method": {"name": "r²SCAN", "program": "dft", "known_error": "On magnetic metals in our tests, it missed measured formation enthalpies by 0.08 eV per atom and volumes by 2% on average. Its competing phases and elements may have used any of our builds. Put on one zero, their energies agreed within 0.13 meV per atom in nine of ten, but about one magnetic run in fifty ended in another state."}, "notes": ["A learned potential took the relaxation's first steps, and DFT finished it. No distortion of lower symmetry was looked for, except any that an order of spins or orbitals brings, so the crystal may be unstable against one.", "The hull is built from a list of measured and predicted phases of these elements, in the same method. Most of those were relaxed by a learned potential and then loosely by DFT, which in a few left the potential's cell as it was.", "In our tests the cohesive energies of 22 transition metals missed by 0.4 eV per atom on average, and a compound carries its elements' errors in proportion.", "The states at the Fermi level are averaged over about 0.1 eV.", "A label such as Ni1 counts that element's sites, in the structure's order.", "A crystal with this formula and space group has been made, but this one began from another, predicted structure, and needn't have the same arrangement of atoms.", "The formation energy is relative to double hcp La and ferromagnetic fcc Ni."], "caution": "Some of these results are doubtful; see the notes after them.", "values": {"formation_energy_eV_per_atom": -0.241, "energy_above_hull_meV_per_atom": 23, "cohesive_energy_eV_per_atom": 4.71, "band_gap_eV": 0.0, "states_at_fermi_level_per_eV_per_atom": 0.87, "unenhanced_sommerfeld_coefficient_mJ_per_K2_per_mol_of_atoms": 2.04, "density_g_per_cm3": 7.64, "volume_Å3_per_atom": 17.12, "magnetic_order": "ferromagnetic", "kind_of_order_is_decided_in_this_method": false, "net_moment_μB_per_formula_unit": 0.46, "dimensions_of_bonding": 3, "is_polar": false, "nearest_neighbours_Å": {"Ni–Ni": 2.39, "La–Ni": 2.65}, "neighbours": {"La": "14 Ni (2 at 2.65, 6 at 3.13 and 6 at 3.34 Å, the nearest two 180° apart)", "Ni1": "6 Ni at 2.39 Å and 6 La at 3.34 Å [distorted icosahedron]", "Ni2": "6 Ni (3 at 2.39 and 3 at 2.44 Å) and 4 La (1 at 2.65 and 3 at 3.13 Å)"}, "lowest_mixture_of_other_formulas": [{"formula": "La2Ni7", "space_group": "P6_3/mmc", "share_of_atoms": 0.662, "formation_energy_eV_per_atom": -0.257, "structure_is_from": "the Materials Project"}, {"formula": "La7Ni16", "space_group": "I-42m", "share_of_atoms": 0.338, "formation_energy_eV_per_atom": -0.278, "structure_is_from": "the Materials Project"}], "energy_above_that_mixture_meV_per_atom": 23}, "structure": {"cell": {"a": 4.102, "c": 14.097}, "sites": [["La", "3a", 0, 0, 0], ["Ni", "3b", 0, 0, 0.5], ["Ni", "6c", 0, 0, 0.1877]], "relaxed_in": "r²SCAN", "before_relaxation": {"source": "a calculated one from the Alexandria database", "space_group": "R-3m", "cell": {"a": 4.137, "c": 14.124}, "sites": [["La", "3a", 0, 0, 0], ["Ni", "3b", 0, 0, 0.5], ["Ni", "6c", 0, 0, 0.1903]]}}, "notes_on_the_results": {"notes": ["Another structure of this formula, a measured one (COD 1539220) in space group R-3m too but with its atoms arranged differently, lies 16 meV per atom below the crystal. That structure has a formation energy of −0.257 eV per atom and 15.0 Å³ per atom, and is listed with 12 atoms in its primitive cell. On its own mesh of k-points, that structure's gap is zero in r²SCAN.", "The magnetic order is undecided, since the lowest states are too close to rank with confidence. DFT often gives a metal weak moments that the real one lacks, so this one's may not be real."]}, "run_times": {"relaxation_and_ground_state": ["The learned potential PET-OMat, first guess at the structure, which DFT may not use (4 atoms): 7 s on 4 vCPUs (Intel Xeon).", "r²SCAN single point, 6 runs: from 8 s (4 atoms, 196 k-points, spin-polarised) to 26 s (4 atoms, 675 k-points, spin-polarised, light settings) on 4 vCPUs (Intel Xeon), summing to 89 s.", "r²SCAN single point, 3 runs (8 atoms, spin-polarised): from 7 s (350 k-points, light settings) to 27 s (2,000 k-points) on 16 vCPUs, summing to 48 s.", "r²SCAN relaxation (4 atoms, 675 k-points, spin-polarised, 6 steps): 31 s on 4 vCPUs (Intel Xeon).", "r²SCAN relaxation, 3 runs (4 atoms): from 15 s (4,000 k-points, spin-polarised, 4 steps) to 61 s (3,584 k-points, spin-polarised, 5 steps) on 16 vCPUs, summing to 92 s.", "r²SCAN single point with band energies (4 atoms, 4,000 k-points, bands at 366 k-points, spin-polarised): 12 s on 16 vCPUs (AMD EPYC).", "Together these used 49 vCPU-minutes."]}}